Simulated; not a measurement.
{"formula": "C14H32B2CoO18", "space_group": "P-1", "property": "magnetic ground state among collinear orders", "method": {"name": "r²SCAN+rVV10", "program": "dft", "known_error": "On insulators without a U in our tests, it told rightly whether a magnet has a net moment or is an antiferromagnet in 124 of 135, missed measured ordered moments by 0.4 μB on average, and gave an order to 9 of 22 that really have none. Its competing phases and elements may have used any of our builds. Put on one zero, their energies agreed within 0.13 meV per atom in nine of ten, but about one magnetic run in fifty ended in another state."}, "notes": ["The moments are spins alone, and a site's is that within a sphere whose radius is about 0.4 of its atom's shortest bond.", "Without a U, the gap in r²SCAN+rVV10 of a compound with moments on an open d shell can be several times too narrow."], "caution": "Some of these results are doubtful; see the notes after them.", "structure": {"cell": {"a": 6.534, "b": 9.46, "c": 9.751, "alpha": 98.16, "beta": 91.77, "gamma": 107.56}, "sites": [["Co", "1a", 0, 0, 0], ["H", "2i", 0.0055, 0.8949, 0.3692], ["H", "2i", 0.0726, 0.2827, 0.9595], ["H", "2i", 0.1767, 0.7936, 0.0546], ["H", "2i", 0.1851, 0.0583, 0.261], ["H", "2i", 0.1842, 0.2205, 0.237], ["H", "2i", 0.1888, 0.3243, 0.5176], ["H", "2i", 0.2047, 0.3285, 0.7718], ["H", "2i", 0.2101, 0.8397, 0.3581], ["H", "2i", 0.2338, 0.4389, 0.184], ["H", "2i", 0.2394, 0.0226, 0.5483], ["H", "2i", 0.2763, 0.0468, 0.8105], ["H", "2i", 0.3419, 0.6846, 0.2157], ["H", "2i", 0.3966, 0.1696, 0.6369], ["H", "2i", 0.3625, 0.8049, 0.5834], ["H", "2i", 0.372, 0.8085, 0.8357], ["H", "2i", 0.4087, 0.1349, 0.948], ["B", "2i", 0.2752, 0.5592, 0.3701], ["C", "2i", 0.2288, 0.4305, 0.5875], ["C", "2i", 0.2363, 0.4323, 0.7298], ["C", "2i", 0.2753, 0.564, 0.5312], ["C", "2i", 0.2893, 0.5686, 0.8205], ["C", "2i", 0.3016, 0.5701, 0.9733], ["C", "2i", 0.3262, 0.6993, 0.6235], ["C", "2i", 0.3326, 0.7024, 0.7663], ["O", "2i", 0.0407, 0.8153, 0.0668], ["O", "2i", 0.1674, 0.1189, 0.1909], ["O", "2i", 0.1629, 0.9279, 0.3852], ["O", "2i", 0.222, 0.4257, 0.2836], ["O", "2i", 0.2452, 0.4474, 0.0196], ["O", "2i", 0.2624, 0.0889, 0.639], ["O", "2i", 0.2939, 0.0427, 0.91], ["O", "2i", 0.3342, 0.6943, 0.3193], ["O", "2i", 0.3679, 0.6963, 0.0535]], "relaxed_in": "r²SCAN+rVV10", "starting_structure": "a measured one from the Crystallography Open Database"}, "values": {"magnetic_order": "ferromagnetic", "kind_of_order_is_decided_in_this_method": false, "net_moment_μB_per_formula_unit": 3.0, "magnetisation_T": 0.062, "site_moments_μB": {"Co": 2.6}}, "ground_state": {"method": "r²SCAN+rVV10", "program": "dft", "energy_above_hull_meV_per_atom": 101}, "notes_on_the_results": {"notes": ["The lowest orders that were compared lie within 1 meV per magnetic atom of each other, so in this method the crystal would order only below about 10 K, if at all, unless other pairs of spins couple more strongly.", "The magnetic order is undecided, since the lowest states are too close to rank with confidence. One of them has opposed spins and no net moment, and the values are for another.", "This is the lowest state found from nine collinear starts. With the full k-points, and relaxed only where that promised a gain, the best other state, in which the share of Co–Co pairs that are opposed is none at 6.53 Å, all at 9.46 Å and none at 9.75 Å, lies within 0.1 meV per Co of it.", "Other spin states of Co were relaxed from the one that is given, of a net 3 μB per Co, with any net moment held. They kept its symmetry, so another distortion could lower them. The state of 1 μB lies 563 meV per Co higher."]}}